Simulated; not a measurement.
{"formula": "MgNiZn4", "space_group": "Pmma", "property": "plasma frequency and Fermi velocity", "method": {"name": "r²SCAN", "program": "The DFT code and BoltzTraP2 26.3.1", "known_error": "In our tests on 28 metals, its plasma frequencies missed the measured ones by 13% in the median and were mostly too high, most of all in the magnets Fe and FeSn, at 1.7 and 2.6 times the measured."}, "notes": ["BoltzTraP2 interpolated the bands from 3816 irreducible k-points. The sums over the Fermi surface are at 300 K, without spin–orbit coupling. The plasma frequency is Drude's, unscreened. All electrons are taken to have one mean free path λ, which isn't calculated. Correlations that make electrons heavier are left out."], "values": {"plasma_frequency_eV": 5.83, "rms_fermi_velocity_1e5_m_per_s": 7.31, "resistivity_times_mean_free_path_1e-16_ohm_m2": 11.6, "lowest_plasma_frequency_eV": 5.39, "highest_plasma_frequency_eV": 6.11, "resistivity_times_mean_free_path_along_best_axis_1e-16_ohm_m2": 10.6, "resistivity_times_mean_free_path_along_worst_axis_1e-16_ohm_m2": 12.3}, "structure": {"cell": {"a": 8.366, "b": 2.852, "c": 7.18}, "sites": [["Mg", "2e", 0.25, 0, 0.4508], ["Ni", "2e", 0.25, 0, 0.8221], ["Zn", "2a", 0, 0, 0], ["Zn", "2f", 0.25, 0.5, 0.1106], ["Zn", "4j", 0.033, 0.5, 0.6833]], "relaxed_in": "r²SCAN", "starting_structure": "a calculated one from the Alexandria database"}, "ground_state": {"method": "r²SCAN", "program": "dft", "energy_above_hull_meV_per_atom": 94, "magnetic_order": "none"}, "notes_on_the_results": {"notes": ["The plasma frequency is 6.11 eV along a, 5.97 along c and 5.39 along b, with a root mean square of 5.83. On their own k-mesh, these sums have 0.35 states per eV and atom at the Fermi level.", "The resistivity times λ is 10.6 × 10⁻¹⁶ Ω m² along a, 12.0 along b and 12.3 along c, with a harmonic mean of 11.6."]}, "run_times": {"this_property": ["r²SCAN single point with band energies, 11 runs (12 atoms, 264 k-points): from 8 s (bands at 90 k-points) to 44 s (bands at 1,386 k-points) on 16 vCPUs, summing to 4.0 min.", "BoltzTraP2, band interpolation and Boltzmann transport, 4 runs (12 atoms): from 13 s (7 bands, 90 irreducible k-points) to 22 s (7 bands, 1,386 irreducible k-points) on 4 vCPUs (AMD EPYC), summing to 64 s.", "BoltzTraP2, band interpolation and Boltzmann transport (12 atoms, 8 bands, 3,816 irreducible k-points): 63 s on 32 vCPUs (AMD EPYC).", "Together these used 1.7 vCPU-hours."]}}